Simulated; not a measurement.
{"formula": "Ca3Gd4O9", "space_group": "R3", "property": "piezoelectric response", "method": {"name": "r²SCAN, from the Berry phases and stresses of strained cells, the Born charges and the vibrations at Γ, at 0 K, with those charges from Berry phases, and with the electronic permittivity in HSE06, in its magnetic order", "program": "dft", "known_error": "In our tests of r²SCAN on three crystals like wurtzite, d₃₃ was 2 to 20% from the measured one, and a soft crystal's coefficients, or those whose electrons' and atoms' parts largely cancel, can be much further off; none of those tests was on a magnet."}, "notes": ["Perturbation theory here doesn't take r²SCAN with spin, so the electronic permittivity, on which k² and g rest in part, is HSE06's. In our tests HSE06's electronic permittivity was 5% below the measured one in MnO, and 7 to 25% below PBEsol+U's in four oxides.", "The coefficients are the independent ones of one domain, in Voigt's notation, with x along a and y in the plane of a and b. e is for a held strain, and d for a free crystal.", "The remaining notes are on the crystal's structure and ground state.", "The gap in r²SCAN is typically 20 to 30% too narrow, by our tests.", "r²SCAN can choose the wrong magnetic order, or give one to a crystal that really has none."], "caution": "Some of these results are doubtful; see the notes after them.", "values": {"largest_longitudinal_e_C_per_m2": 0.58, "largest_longitudinal_d_pC_per_N": 11.3, "largest_shear_d_pC_per_N": 23.4, "size_of_hydrostatic_d_pC_per_N": 0.8, "largest_longitudinal_g_mV_m_per_N": 48.3, "largest_thickness_coupling_k2_percent": 0.9, "largest_shear_thickness_coupling_k2_percent": null, "largest_clamped_film_e31f_C_per_m2": 0.87, "largest_harvesting_figure_GPa": null, "e_C_per_m2": {"e11": 0.08, "e14": 0.03, "e15": -0.5, "e22": -0.38, "e31": 0.19, "e33": -0.08}, "d_pC_per_N": {"d11": 1.7, "d14": 1.7, "d15": -19.6, "d22": -6.1, "d31": 0.8, "d33": -0.8}, "elastic_constants_GPa": {"C11": 189, "C12": 101, "C13": 63.5, "C33": 228, "C44": 31.1, "C14": 7.6, "C15": 4.0}}, "structure": {"cell": {"a": 5.839, "c": 25.449}, "sites": [["Ca", "3a", 0, 0, 0], ["Ca", "3a", 0, 0, 0.1812], ["Ca", "3a", 0, 0, 0.5652], ["Gd", "3a", 0, 0, 0.3083], ["Gd", "3a", 0, 0, 0.4352], ["Gd", "3a", 0, 0, 0.7425], ["Gd", "3a", 0, 0, 0.8732], ["O", "9b", 0.023, 0.6506, 0.0372], ["O", "9b", 0.0411, 0.3372, 0.9236], ["O", "9b", 0.0436, 0.7079, 0.485]], "relaxed_in": "r²SCAN", "starting_structure": "a guess, made by putting other elements into a known structure and scaling its cell"}, "ground_state": {"method": "r²SCAN", "program": "dft", "energy_above_hull_meV_per_atom": 143, "magnetic_order": "antiferromagnetic", "kind_of_order_is_decided_in_this_method": false}, "notes_on_the_results": {"notes": ["The longitudinal e is largest in size along (x, y, z) = (0.07, 0.91, 0.41), at −0.58 C/m². Of that, −0.01 comes from the electrons with the atoms held, and −0.57 from the atoms' shifts, to which the vibration at 63 cm⁻¹ (46% O, 39% Gd and 15% Ca, by kinetic energy) gives −0.77.", "A plate's most nearly longitudinal thickness vibration has a coupling k² of up to 0.9%, with the plate's normal along (x, y, z) = (0.07, 0.85, 0.53). Along it, the static permittivity with the cell held is 25.0, and the stiffness against stretching is 156 GPa. A shear thickness vibration's k² is too unsure to count as a result, since a small error in the forces would change it by more than a quarter.", "In a film that its substrate holds in the plane, the transverse coefficient e₃₁,f, which is the charge on its faces for a stretch in the plane, is up to 0.87 C/m² in size, with the film's normal along (x, y, z) = (−0.92, 0.00, 0.40). With that normal, e₃₁,f is +0.87 C/m² for a stretch along (x, y, z) = (0.38, −0.34, 0.86), against +0.33 for one across that. Of the +0.87, +0.01 comes from the electrons with the atoms held, and +0.86 from the atoms' shifts, to which the vibration at 63 cm⁻¹ (46% O, 39% Gd and 15% Ca, by kinetic energy) gives +0.96. Its square over the permittivity is too unsure to count as a result, since a small error in the forces would change that by more than a quarter.", "In size, the largest longitudinal d is 11.3 pC/N, along (x, y, z) = (0.08, 0.89, 0.45). The largest voltage coefficient g of a plate with electrodes on its faces, which is d over the free crystal's permittivity, both along its normal, is 48.3 mV m/N, along (x, y, z) = (0.08, 0.87, 0.49). The largest shear coefficient of any cut is 23.4 pC/N in size, with the field along (x, y, z) = (0.58, 0.82, 0.00), and the shear in a plane that contains the field. The hydrostatic coefficient, which is the polarisation that an equal pressure on all sides gives, is 0.8 pC/N in size. For a field along the polar axis, in whichever sense gives the larger result, the least of the three principal strain coefficients is −0.8 pC/N. That is no further from zero than its error of 0.8 pC/N, so its sign isn't settled.", "Those oversensitive figures came out as follows: the shear k² 5.9% and e₃₁,f²/ε 3.3 GPa.", "For comparison, the crystal was relaxed again and calculated wholly in PBEsol. Its volume there is 2.0% smaller. That gives a largest longitudinal e of 0.67 C/m² and d of 13.1 pC/N, though a small error in the forces would change that d by more than a quarter. That relaxation, and any run in PBEsol with phonons or Berry phases, count in this record's times, but not in its values.", "The remaining notes are on the crystal's structure and ground state.", "The crystal's relaxation moved far from the starting structure.", "The magnetic order is undecided, since the lowest states are too close to rank with confidence.", "The gap depends on the order: in r²SCAN and on the same k-points, another state, with a net moment of 14.0 μB per formula unit, has a gap that is 0.17 eV narrower."]}, "run_times": {"this_property": ["r²SCAN finite-difference Γ-point phonons with their ground state (32 atoms, 25 k-points, spin-polarised): 62 min on 16 vCPUs (AMD EPYC).", "r²SCAN single point with Berry-phase polarisation, 38 runs (32 atoms, spin-polarised): from 2.6 min (4×4×4 k-mesh) to 12 min (5×5×5 k-mesh) on 16 vCPUs (AMD EPYC), summing to 3.5 h.", "HSE06 single point (32 atoms, 16 k-points, spin-polarised): 2.0 min on 16 vCPUs (AMD EPYC).", "HSE06 DFPT permittivity and Born charges with their ground state (32 atoms, 16 k-points, spin-polarised): 37 min on 32 vCPUs (AMD EPYC).", "PBEsol single point (32 atoms, 25 k-points, spin-polarised): 25 s on 4 vCPUs (AMD EPYC).", "PBEsol single point (32 atoms, 98 k-points, spin-polarised): 25 s on 16 vCPUs (AMD EPYC).", "PBEsol relaxation (32 atoms, 25 k-points, spin-polarised, 7 steps): 20 s on 16 vCPUs (AMD EPYC).", "PBEsol single point with band energies, 2 runs (32 atoms, 98 k-points, spin-polarised): 54 s (bands at 25 k-points) and 56 s (bands at 27 k-points) on 16 vCPUs (AMD EPYC).", "PBEsol DFPT Γ-point phonons, permittivity and Born charges with their ground state (32 atoms, 49 k-points, 64-point k-mesh for the field's response in a reduced basis, spin-polarised): 4.9 h on 16 vCPUs (AMD EPYC).", "PBEsol single point with Berry-phase polarisation, 5 runs (32 atoms, 5×5×5 k-mesh, spin-polarised): 3.8 to 9.2 min each on 16 vCPUs (AMD EPYC), summing to 38 min.", "Together these used 182 vCPU-hours."]}}